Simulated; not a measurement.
{"formula": "Y2Cu2P3", "space_group": "C2/m", "property": "Bader charges", "method": {"name": "r²SCAN, with Bader's analysis of the density", "program": "our DFT code", "known_error": "In our tests on over 100 crystals, our DFT code's and VASP's mean charges of an element differed by 0.01 e in the median, and by about 0.3 e at most, in perchlorates, where our DFT code's match a calculation with all the electrons."}, "notes": ["Sites are numbered by element in the order of the structure's list, and are given only where an element's atoms differ by 0.05 e or more.", "A Bader charge is not an oxidation state: in a salt it's usually smaller, and in an alloy it also counts how the atoms share the space.", "Our own script averages the atoms' charges, and gives any maximum of the density on a bond between two like atoms of a non-metal or metalloid to those atoms.", "Electrons between the atoms, as in an electride, count as an atom's unless the density has a maximum there."], "caution": "The crystal's structure or ground state is in some doubt; see the notes after the results.", "structure": {"cell": {"a": 14.499, "b": 3.943, "c": 10.877, "beta": 126.15}, "sites": [["Y", "4i", 0.1071, 0, 0.4422], ["Y", "4i", 0.2375, 0, 0.8422], ["Cu", "4i", 0.0858, 0, 0.1511], ["Cu", "4i", 0.4529, 0, 0.1816], ["P", "4i", 0.1133, 0, 0.9619], ["P", "4i", 0.3414, 0, 0.6927], ["P", "4i", 0.4242, 0, 0.3767]], "relaxed_in": "r²SCAN", "starting_structure": "a calculated one from the Alexandria database"}, "values": {"mean_charges_e": {"Y": 1.78, "Cu": 0.18, "P": -1.31}, "charges_of_unlike_sites_e": {"Cu1": 0.23, "Cu2": 0.13, "P1": -1.27, "P2": -1.43, "P3": -1.23}, "mean_basin_volumes_Å3": {"Y": 14.7, "Cu": 13.2, "P": 23.3}}, "ground_state": {"method": "r²SCAN", "program": "our DFT code", "energy_above_hull_meV_per_atom": 35, "magnetic_order": "none"}, "notes_on_the_results": {"notes": ["The remaining notes are on the crystal's structure and ground state.", "The ground state's bands, in r²SCAN, touch or overlap only slightly, and that functional can close a real gap."]}, "run_times": {"this_property": ["Our DFT code, r²SCAN single point with Bader charges (14 atoms, 400 k-points): 19 s on 16 vCPUs (AMD EPYC)."]}}